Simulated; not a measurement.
{"formula": "FrAg2AuS2", "space_group": "C2/m", "property": "Mössbauer parameters", "of": {"nucleus": "197Au"}, "method": {"name": "r²SCAN+rVV10", "program": "dft", "known_error": "Those of linear gold(I) were 11 to 38% too small, and those of square-planar gold(III) up to 1.9 mm/s off, most of all where the measured one is near zero."}, "notes": ["Spin–orbit coupling is left out, which can move the gradients at and beside Au. In our tests it moved some heavy elements' by next to nothing, and Bi's in Bi₂Se₃ by over half.", "The line was fitted to shifts from −1.47 to +2.45 mm/s, so one outside that range may be further off.", "The remaining notes are on the crystal's structure and ground state.", "Nearly all the compounds of Fr from which the hull is built are copies of like elements' compounds, so a missing competing phase is likelier than usual.", "r²SCAN+rVV10 puts Cu's and Ag's filled d levels too high, so such a compound's gap is typically 0.6 to 1.1 eV too narrow, and can close."], "values": {"sites": {"Au": {"isomer_shift_mm_per_s": null, "quadrupole_splitting_mm_per_s": -5.33, "Vzz_1e21_V_per_m2": -50.2, "asymmetry": 0.07, "Vzz_axis": "towards a neighbouring S"}}}, "structure": {"cell": {"a": 10.621, "b": 5.927, "c": 5.552, "beta": 92.31}, "sites": [["Fr", "2a", 0, 0, 0], ["Ag", "4f", 0.25, 0.25, 0.5], ["Au", "2d", 0, 0.5, 0.5], ["S", "4i", 0.3349, 0, 0.211]], "relaxed_in": "r²SCAN+rVV10", "starting_structure": "a guess, made by putting other elements into another crystal's structure, with its cell estimated from like compounds, by learned potentials and a fit to DFT's volumes"}, "ground_state": {"method": "r²SCAN+rVV10", "program": "dft", "energy_above_hull_meV_per_atom": 5, "magnetic_order": "none"}, "notes_on_the_results": {"notes": ["The parameters are for atoms at rest. Velocities are for the γ ray of 77.3 keV. The splitting has the sign of eQVzz, for the ground level's tabulated quadrupole moment Q of +547 mb (Stone, IAEA, INDC(NDS)-0833, 2021).", "At Au the isomer shift comes out as +2.52 mm/s.", "By Löwdin's projections in the DFT code, Au's d orbitals hold 9.69 electrons, and dxy + dx²−y² − (dxz + dyz)/2 − dz² is +0.25, with z along the axis of Vzz. These counts move charge from anions to cations, so they compare only between sites with like neighbours, and to about 0.03 electron. A positive imbalance makes Vzz more positive, but uneven p orbitals, which aren't counted, often outweigh it.", "The isomer shift is against a source in Pt, from the density at the nucleus by a straight line that is fitted to the measured shifts of 12 sites. It misses those by nearly a fifth of their range, so the shift isn't given as a value."]}, "run_times": {"this_property": ["r²SCAN+rVV10 single point with electric field gradients (6 atoms, 240 k-points): 13 s on 4 vCPUs (Intel Xeon).", "r²SCAN+rVV10 single point (6 atoms, 240 k-points): 70 s on 4 vCPUs (Intel Xeon).", "Together these used 5.5 vCPU-minutes."]}}